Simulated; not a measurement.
{"property": "binding of a point defect to a dislocation", "host": "C", "host_structure": "diamond-cubic", "dislocation": "30° Shockley partial", "burgers_vector": "1/6⟨112⟩, 1.45 Å long", "line": "⟨110⟩", "glide_plane": "{111}", "form": "glide set, with its core atoms paired along the line", "defect": "interstitial He", "series": ["Interstitials at the 30° Shockley partial in diamond, by defect", "Interstitial He at the dislocations of diamond, by dislocation", "Interstitial He at the 30° Shockley partial in diamond-cubic elements, by host"], "definition": "The defect's energy in the perfect crystal less that at its best place found at the core, each over the same cell without it, so that a positive value means attraction. The defect is defined by the atoms added and removed, and may take any shape. The main value has the Fermi level at the middle of each method's own gap, and on each side the charge that HSE06 makes stable there, among those found. The cores' own bands keep their filling.", "cell": "A periodic cell of 576 atoms, 10.1 Å long along the line, has two straight dislocations of opposite sign, joined by a ribbon of intrinsic stacking fault. Each lies 11 Å from the nearest other, and the cell was strained to cancel its mean stress, except along the line. One dislocation takes the defect.", "method": "Plane-wave PAW DFT in our DFT code, at 0 K, with no vibrations or spin–orbit coupling. Every run has a cutoff of 330 eV (the middle of its fade, and below the program's default for many elements) and Gaussian smearing of 0.01 eV. r²SCAN relaxed the structures, at its own lattice. The values in HSE06 and a dielectric-dependent r²SCAN hybrid (17.3% exact exchange, which is 1/ε∞ in r²SCAN) are single points on those. Each supercell's energy follows our DFT code's search for lower electronic states, magnetic ones included. The reference is a perfect supercell of 576 atoms with the same length along the line. Forces are under 0.02 eV/Å, at the k-point (¼, ¼, ¼). Charged cells have Kumagai and Oba's correction, with r²SCAN's static permittivity (a mean of 5.8), and the two cells are aligned by the potential at the atoms farthest from the cores. A charge counts only where our own test finds its carriers bound to the defect, and not spread through the cell or along a core. A carrier that only a hybrid's own relaxation would trap is missed.", "search": "At the core the learned potential PET-MAD made 96 relaxations, from unlike hollows and other places and from random leaps. At each charge of the main search another learned potential relaxed 76 starts. DFT relaxed 1 structures: the lowest of those. The perfect crystal was searched likewise, with 1 in DFT.", "known_errors": "This kind of calculation missed its small check against measurements. In Si, r²SCAN binds neutral O 44% and neutral B 90% more strongly than measured, and neutral Au 53% more weakly, though measurements average over sites. A weaker check of sites, mostly against images of nitride alloys, passed with 9 of 10: in eight cases in GaN, AlN and diamond (four from one experiment) r²SCAN puts the solute on the observed side of the core, as its size alone would, and in GaN it picks the dislocation that gathers more Al, but not the one that gathers more Mg. Binding energies in other hosts, and the charge levels, are unchecked. In 15 repeats, a cell with 1.8 times the atoms changed r²SCAN's binding by 0.025 eV (3%) on average, and by up to 0.08 eV (20%) for a charged dopant in GaAs. In 5, a longer line changed it by 0.016 eV (1%) on average. In 29 random cases, two searches from different seeds, one twice as wide and neither with exchanges of atoms, gave main values within 0.05 eV in 25. For a vacancy and an interstitial in SiC they differed by 0.6 and 0.7 eV (19 and 66%). In 6 cases the energy at some charge differed by over 0.1 eV, so the other charges and the levels are less sure. On 67 bindings in 14 semiconductors, r²SCAN in VASP differed by 0.024 eV (2%) on average, and at most by 0.18 eV (43%), for Cu in InP. That leaves out five in which VASP ended in another spin state, and those in which it gave no value. In 58 tests of r²SCAN, PBEsol and RPBE on small cells, these settings gave forces within 0.5% of those at 600 eV with the default cores.", "charge": {"at_the_core": 0, "in_the_perfect_crystal": 0}, "binding_energy_eV": {"r²SCAN": 3.46, "HSE06": 3.41, "dielectric-dependent r²SCAN hybrid": 3.49}, "agreement": "All find attraction. They span 0.08 eV, or 2% of their mean size.", "charge_levels": {"about": "Transitions between the charges that count, in eV above the perfect crystal's valence edge, so with no shallow, hydrogen-like ones. HSE06 has only the charges that r²SCAN makes stable in or near its gap, at the core or in the crystal. The core's are given only within the window in which the clean core stays neutral, as judged by the clean array's bands and by opening a bond to trap two carriers. Here it's narrowed by a deeper trap, which separate runs found by relaxing a guest's charged form without the guest.", "r²SCAN": {"crystal's_gap": 4.38, "in_the_perfect_crystal": "none found", "window": [0.07, 3.77], "at_the_core": "none found", "binding_eV_with_the_Fermi_level_at_the_window's_ends": [3.46, 3.46]}, "HSE06": {"crystal's_gap": 5.29, "in_the_perfect_crystal": "none found", "window": [0.07, 4.58], "at_the_core": "none found", "binding_eV_with_the_Fermi_level_at_the_window's_ends": [3.41, 3.41]}}, "structures_in_r²SCAN": {"about": "Of the main states. Atoms are given in Å from the guest, with z along the line, and at the core y normal to {111}. The crystal's nearest neighbours are 1.54 Å apart. An interstitial's clean site is the six nearest atoms of the clean cell. A Löwdin charge depends on its basis, and suits only a comparison of the two places.", "clean_core": {"period_ang": 5.03, "in_5.03_ang_of_line": {"rings_of_3_4_5_or_7_atoms": {"5": 3}, "atoms_without_their_four_usual_neighbours": {}}, "shortest_and_longest_bonds_ang": {"C–C": [1.47, 1.71]}, "least_and_greatest_bond_angle_deg": [91, 125]}, "at_the_core": {"ang_from_the_core's_middle": 0.1, "side": "level with its middle", "clean_site's_Voronoi_volume_percent_over_the_crystal's": 7.0, "electron's_potential_energy_at_the_clean_site_over_the_far_atoms'_eV": -0.05, "nearest_atoms": "11 C at 1.75–2.18 Å", "host_atoms_that_moved_over_0.3_bonds": 0, "Lowdin_charge_e": 0.08, "moment_added_to_the_cell_muB": 0.0, "atoms": ["He 0.00 0.00 0.00", "C 1.30 0.22 1.16", "C -1.34 0.23 -1.11", "C 0.00 0.86 -1.70", "C -0.03 0.86 1.75", "C 1.14 -1.36 0.86", "C -1.22 -1.33 -0.82", "C -0.41 -1.85 0.59", "C 1.32 0.20 -1.50", "C -1.36 0.22 1.54", "C 2.00 0.73 -0.16", "C -2.05 0.72 0.21", "C 1.13 -1.35 -1.69", "C -1.20 -1.33 1.73", "C -0.01 2.32 -1.28", "C 1.85 -1.89 -0.42", "C -0.02 2.33 1.35", "C -0.41 -1.84 -1.94"]}, "in_the_perfect_crystal": {"nearest_atoms": "10 C at 1.60–1.82 Å", "host_atoms_that_moved_over_0.3_bonds": 0, "Lowdin_charge_e": 0.12, "moment_added_to_the_cell_muB": 0.0, "relaxation_volume_from_the_cell's_pressure_ang3": 4.3, "atoms": ["He 0.00 0.00 0.00", "C 0.75 -0.53 -1.30", "C 0.00 1.60 0.00", "C 0.75 -0.53 1.31", "C -1.51 -0.53 0.00", "C 0.74 1.05 -1.29", "C -0.74 -1.05 -1.29", "C -1.49 1.05 0.00", "C 0.74 1.05 1.29", "C -0.74 -1.05 1.29", "C 1.49 -1.05 0.00"]}}, "run_times": ["r²SCAN relaxation of the host alone in the dipole's cell, with a search for lower electronic states, in our DFT code (576 atoms): 303 s on 8 vCPUs (AMD EPYC).", "a search of a defect's sites and shapes, with the learned potential PET-MAD, 2 runs (576 atoms): 450 to 944 s each on 16 vCPUs (AMD EPYC).", "r²SCAN relaxation of the defect in the dipole's cell, with a search for lower electronic states, in our DFT code (577 atoms): 14 s on one H100.", "relaxations with a learned potential, and not DFT, 6 runs (577 atoms): 13 to 41 s each on one shared H100.", "HSE06 single point of the defect in the dipole's cell, with a search for lower electronic states, in our DFT code (577 atoms): 22 s on one H100.", "HSE06 single point of the host alone in the dipole's cell, with a search for lower electronic states, in our DFT code (576 atoms): 27 s on one H200.", "r²SCAN relaxation of carriers that the clean core traps, in the dipole's cell, with a search for lower electronic states, in our DFT code, 2 runs (576 atoms): 332 to 744 s each on 8 vCPUs (AMD EPYC).", "dielectric-dependent r²SCAN hybrid single point of the defect in the dipole's cell, with a search for lower electronic states, in our DFT code (577 atoms): 27 s on one H100.", "dielectric-dependent r²SCAN hybrid single point of the host alone in the dipole's cell, with a search for lower electronic states, in our DFT code (576 atoms): 30 s on one H200.", "r²SCAN relaxation of the host alone in the perfect supercell, with a search for lower electronic states, in our DFT code (576 atoms): 261 s on 8 vCPUs (AMD EPYC).", "r²SCAN relaxation of the defect in the perfect supercell, with a search for lower electronic states, in our DFT code (577 atoms): 291 s on 8 vCPUs (AMD EPYC).", "HSE06 single point of the defect in the perfect supercell, with a search for lower electronic states, in our DFT code (577 atoms): 21 s on one H200.", "HSE06 single point of the host alone in the perfect supercell, with a search for lower electronic states, in our DFT code (576 atoms): 25 s on one H200.", "dielectric-dependent r²SCAN hybrid single point of the defect in the perfect supercell, with a search for lower electronic states, in our DFT code (577 atoms): 29 s on one H200.", "dielectric-dependent r²SCAN hybrid single point of the host alone in the perfect supercell, with a search for lower electronic states, in our DFT code (576 atoms): 42 s on one H200."]}